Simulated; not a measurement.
{"formula": "PdPS4", "space_group": "P-1", "property": "Bader charges", "method": {"name": "r²SCAN+rVV10, with Bader's analysis of the density", "program": "our DFT code", "known_error": "In our tests on over 100 crystals, our DFT code's and VASP's mean charges of an element differed by 0.01 e in the median, and by about 0.3 e at most, in perchlorates, where our DFT code's match a calculation with all the electrons."}, "notes": ["Sites are numbered by element in the order of the structure's list, and are given only where an element's atoms differ by 0.05 e or more.", "A Bader charge is not an oxidation state: in a salt it's usually smaller, and in an alloy it also counts how the atoms share the space.", "Our own script averages the atoms' charges, and gives any maximum of the density on a bond between two like atoms of a non-metal or metalloid to those atoms.", "Electrons between the atoms, as in an electride, count as an atom's unless the density has a maximum there."], "caution": "The crystal's structure or ground state is in some doubt; see the notes after the results.", "values": {"mean_charges_e": {"Pd": 0.47, "P": 1.67, "S": -0.53}, "charges_of_unlike_sites_e": {"S1": -0.5, "S2": -0.58, "S3": -0.59, "S4": -0.47}, "mean_basin_volumes_Å3": {"Pd": 21.0, "P": 10.0, "S": 27.7}}, "structure": {"cell": {"a": 6.247, "b": 6.041, "c": 7.657, "alpha": 94.43, "beta": 85.99, "gamma": 83.63}, "sites": [["Pd", "1a", 0, 0, 0], ["Pd", "1h", 0.5, 0.5, 0.5], ["P", "2i", 0.2178, 0.6747, 0.2217], ["S", "2i", 0.0585, 0.1082, 0.7203], ["S", "2i", 0.2306, 0.378, 0.3288], ["S", "2i", 0.2472, 0.676, -0.0435], ["S", "2i", 0.4644, 0.8091, 0.3426]], "relaxed_in": "r²SCAN+rVV10", "starting_structure": "a calculated one from the Alexandria database"}, "ground_state": {"method": "r²SCAN+rVV10", "program": "our DFT code", "energy_above_hull_meV_per_atom": 118, "magnetic_order": "none"}, "notes_on_the_results": {"notes": ["The remaining notes are on the crystal's structure and ground state.", "The crystal's relaxation moved far from the starting structure."]}, "run_times": {"this_property": ["Our DFT code, r²SCAN+rVV10 single point with Bader charges (12 atoms, 320 k-points): 24 s on 16 vCPUs (AMD EPYC)."]}}